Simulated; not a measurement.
{"formula": "Rb3Na2CeF9", "space_group": "P-3m1", "property": "spin–orbit splittings at the band edges", "method": {"name": "r²SCAN with spin–orbit coupling", "program": "dft", "known_error": "In our tests on 11 semiconductors with no atom heavier than tellurium, r²SCAN's split-off energies were typically 5% under the measured ones (in Carrier and Wei, arXiv:cond-mat/0403409), while its gaps are usually too narrow, and its spin splittings have had only one test against measurement (Sakano et al., arXiv:1205.3005)."}, "notes": ["The bands, and so the gap, were made self-consistent with spin–orbit coupling, with no atom moved.", "The crystal has an inversion, which with time reversal keeps every level twofold, so no band's spins are split.", "The remaining notes are on the crystal's structure and ground state.", "The gap of a halide in r²SCAN is typically 25 to 35% too narrow, by our tests."], "structure": {"cell": {"a": 6.206, "c": 8.036}, "sites": [["Rb", "1a", 0, 0, 0], ["Rb", "2d", "1/3", "2/3", 0.252], ["Na", "2d", "1/3", "2/3", 0.8417], ["Ce", "1b", 0, 0, 0.5], ["F", "3e", 0.5, 0, 0], ["F", "6i", 0.1609, 0.8391, 0.6609]], "relaxed_in": "r²SCAN", "starting_structure": "a calculated one from the Alexandria database"}, "values": {"r²SCAN_gap_without_the_coupling_eV": 1.32, "r²SCAN_gap_with_the_coupling_eV": 1.24, "valence_top_at": "A", "conduction_bottom_at": "A", "valence_spin_splitting_meV": 0, "valence_spin_splitting_coefficient_α_eV_Å": 0, "conduction_spin_splitting_meV": 0, "conduction_spin_splitting_coefficient_α_eV_Å": 0}, "ground_state": {"method": "r²SCAN", "program": "dft", "energy_above_hull_meV_per_atom": 57, "magnetic_order": "none"}, "notes_on_the_results": {"notes": ["Without the coupling, the valence edge at A has three levels within 46 meV. With it, the second pair of levels there lies 38 meV lower than the first, and the third 65 meV lower. The closest fit to one threefold level has a split-off energy of 34 meV. That doesn't count as a value, since the fit misses one of the levels by 14 meV.", "Without the coupling, the conduction edge isn't a threefold level that lies clear of the other bands, so it gets no split-off energy."]}, "run_times": {"this_property": ["r²SCAN+SOC single point with band energies (15 atoms, 36 k-points, with a search for the band edges over many further k-points): 16 s on 16 vCPUs (Intel Xeon)."]}}